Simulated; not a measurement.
{"formula": "YbCoB5O10", "space_group": "P2_1/c", "property": "a calculation that gave no result", "of": {"calculation": "magnetocrystalline anisotropy", "settings": {"functional": "r2SCAN", "self-consistent": true}}, "method": {"name": "magnetocrystalline anisotropy, for the crystal as relaxed in r²SCAN+U (U = 2.3 eV on Co)", "program": "dft"}, "notes": ["The remaining notes are on the crystal's structure and ground state.", "r²SCAN binds trivalent Yb too weakly, by about 0.6 eV for each Yb atom beyond its usual error, and divalent YbCl₂ by 0.4, in our tests against measurement. It also puts Yb's filled 4f levels too high, which narrows the gap of a compound of divalent Yb or closes it.", "Beside the open 4f shell of trivalent Ce, Eu or Yb, the gap in r²SCAN+U usually opens at the 4f levels, and was 4 to 8 times too narrow in our tests on five oxides.", "r²SCAN+U can choose the wrong magnetic order, or give one to a crystal that really has none."], "caution": "The crystal's structure or ground state is in some doubt; see the notes after the results.", "structure": {"cell": {"a": 8.485, "b": 7.597, "c": 12.191, "beta": 130.05}, "sites": [["Yb", "4e", 0.058, 0.1864, 0.2462], ["Co", "4e", 0.4681, 0.5977, 0.8683], ["B", "4e", 0.0815, 0.6763, 0.5996], ["B", "4e", 0.1503, 0.604, 0.9866], ["B", "4e", 0.2816, 0.0319, 0.0577], ["B", "4e", 0.3334, 0.5709, 0.2492], ["B", "4e", 0.4736, 0.1877, 0.9097], ["O", "4e", 0.024, 0.7336, 0.973], ["O", "4e", 0.1011, 0.113, 0.9235], ["O", "4e", 0.1143, 0.559, 0.8655], ["O", "4e", 0.1828, 0.6998, 0.2212], ["O", "4e", 0.2323, 0.5321, 0.6485], ["O", "4e", 0.3034, 0.5317, 0.117], ["O", "4e", 0.3093, 0.095, 0.7965], ["O", "4e", 0.3319, 0.6229, 0.5089], ["O", "4e", 0.4178, 0.1527, 0.4283], ["O", "4e", 0.4614, 0.1471, 0.144]], "relaxed_in": "r²SCAN+U (U = 2.3 eV on Co)", "starting_structure": "a measured one from the Crystallography Open Database"}, "ground_state": {"method": "r²SCAN+U", "program": "dft", "energy_above_hull_meV_per_atom": 2, "magnetic_order": "antiferromagnetic", "kind_of_order_is_decided_in_this_method": false}, "notes_on_the_results": {"notes": ["The anisotropy is not settled, since the spins' response to spin–orbit coupling comes out unstable. An unstable response may be the method's fault, or the calculated collinear order may be no minimum.", "The remaining notes are on the crystal's structure and ground state.", "The magnetic order is undecided, since the lowest states are too close to rank with confidence.", "The gap depends on the order: in r²SCAN+U and on the same k-points, another state, with a net moment of 2.0 μB per formula unit, has a gap that is 0.07 eV narrower.", "The ground state's band edges weren't searched for again with spin–orbit coupling, so its gap with that may be too wide."]}, "run_times": {"this_calculation": ["r²SCAN single point with force-theorem magnetic anisotropy, stopped by an error, 2 runs (68 atoms, 30 k-points, spin-polarised): 11 to 14 min each on 16 vCPUs (Intel Xeon).", "r²SCAN single point with force-theorem magnetic anisotropy, stopped by an error (68 atoms, 30 k-points, spin-polarised): 26 min on 32 vCPUs (Intel Xeon).", "Together these used 20 vCPU-hours."]}}